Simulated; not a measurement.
{"formula": "HgBeS2", "space_group": "Pna2_1", "property": "point defect", "of": {"defect": "Cl on S's site", "site": ["S", "4a", 0.1122, 0.1553, 0.5956]}, "method": {"name": "HSE06 supercell at one k-point, with the atoms held where r²SCAN left them after a search in PBEsol, and corrected for its size", "program": "VASP 6.6.1, with our DFT code for the band gap and the permittivities, and pydefect 0.10.1 for the correction"}, "notes": ["Only the nearest neighbours are listed, so longer bonds may be left out.", "The remaining notes are on the crystal's structure and ground state.", "The gap in r²SCAN is typically 20 to 30% too narrow, by our tests."], "caution": "Some of these results are doubtful; see the notes after them.", "structure": {"cell": {"a": 6.446, "b": 7.65, "c": 6.249}, "sites": [["Hg", "4a", 0.0867, 0.1249, 0], ["Be", "4a", 0.0701, 0.6254, 0.0065], ["S", "4a", 0.0507, 0.5936, 0.6683], ["S", "4a", 0.1122, 0.1553, 0.5956]], "relaxed_in": "r²SCAN", "starting_structure": "a calculated one from the Alexandria database"}, "values": {"host_band_gap_eV": 2.58, "stable_charges": [1, -1], "further_charges_may_be_stable": true, "transition_levels": [{"charges": "+1/-1", "above_valence_band_eV": 2.47, "below_conduction_band_eV": 0.11}]}, "ground_state": {"method": "r²SCAN", "program": "our DFT code", "energy_above_hull_meV_per_atom": 44, "magnetic_order": "none"}, "notes_on_the_results": {"notes": ["Charges from +1 to −3 were calculated, in a supercell of 64 atoms whose images lie 11.8 Å apart. There, at one mean-value k-point, away from Γ, VASP relaxed 20 defect structures with PBEsol, and then, with r²SCAN, the best at each charge that the defect held. A relaxation stops, often at its first step in the second functional, once it is predicted to gain under 4 meV more in the first or 8 meV in the second, and that gain is counted. One that runs out of steps may have up to 50 meV left. The size correction (after Kumagai and Oba) uses a static permittivity of 12.7 to 13.5 by axis. Of two sites it is on the one that is lowest at a charge of +1, by 0.01 eV in PBEsol. Its other charges were started only there, and on another site its levels may differ.", "VASP then ran HSE06 on five of the defect's structures and on the perfect cell, with the atoms held. Those are the states that were stable in r²SCAN or might become so, and the hybrid hasn't tested any other charge. The valence-band top is the perfect cell's highest level, moved by r²SCAN's step from its k-point to the true top, and the gap of 2.6 eV is HSE06's by our DFT code. These values leave out spin–orbit coupling, which hardly changes the ground state's gap.", "As the Fermi level rises through the gap, the defect's charge goes from +1 to −1. (+1/−1) lies 2.47 eV above the valence-band top and 0.11 eV below the conduction-band bottom. It takes more than one electron at once, but there the charge 0 lies 0.09 eV higher by a hydrogen-like estimate, so near that a negative U isn't shown.", "Counting from the valence-band top, the study from r²SCAN's energies, in the same gap, has (+1/−1) at 2.36 eV.", "At a charge of +1, it has 2 Be at 2.18 Å, where S had 2 Be at 2.13 Å and 2 Hg at 2.56 Å (of which 2 Hg are now 3.02 to 3.14 Å away). At a charge of −1, it has 2 Be at 2.06 to 2.09 Å, where S had 2 Be at 2.13 Å and 2 Hg at 2.56 Å (of which 2 Hg are now 3.01 Å away), and lies 0.9 Å off the site.", "The level (+1/−1) lies so near the conduction-band bottom that the charge −1 may not be stable. HSE06 often makes so wide a gap too narrow, by a few tenths of an eV or, in the widest, by over 2 eV, so levels may lie further from one edge or both than is given, and one just inside the true gap may be missed."], "on_the_method": {"known_error": "Twenty donors' levels were 0.13 eV from measured ones on average, but the eight deeper than 0.1 eV were 0.3 off and the worst 1.2."}}, "run_times": {"this_property": ["Our DFT code, r²SCAN single point (16 atoms, 36 k-points): 13 s on 4 vCPUs (AMD EPYC).", "Our DFT code, HSE06 single point (16 atoms, 36 k-points): 59 s on 16 vCPUs (AMD EPYC).", "Our DFT code, r²SCAN single point with band energies (16 atoms, 64 k-points, bands at 4 k-points): 16 s on 4 vCPUs (AMD EPYC).", "Our DFT code, r²SCAN DFPT Γ-point phonons, permittivity and Born charges with their ground state (16 atoms, 54 k-points, further k-points of its own for the field's response): 54 s on 16 vCPUs (AMD EPYC).", "pydefect, finite-size charge corrections, 30 runs: 1 to 4 s each on 4 vCPUs, summing to 69 s.", "Its runs, timed or not, include those on the perfect crystal, and the semilocal search for the defect's structures."]}}